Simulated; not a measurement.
{"formula": "NiIn2", "space_group": "Fddd", "property": "Bader charges", "method": {"name": "r²SCAN, with Bader's analysis of the density", "program": "our DFT code", "known_error": "In our tests on over 100 crystals, our DFT code's and VASP's mean charges of an element differed by 0.01 e in the median, and by about 0.3 e at most, in perchlorates, where our DFT code's match a calculation with all the electrons."}, "notes": ["A Bader charge is not an oxidation state: in a salt it's usually smaller, and in an alloy it also counts how the atoms share the space.", "Our own script averages the atoms' charges, and gives any maximum of the density on a bond between two like atoms of a non-metal or metalloid to those atoms.", "Electrons between the atoms, as in an electride, count as an atom's unless the density has a maximum there."], "structure": {"origin_choice": 2, "cell": {"a": 5.269, "b": 9.499, "c": 17.516}, "sites": [["Ni", "16g", 0.125, 0.125, 0.253], ["In", "16f", 0.125, 0.2844, 0.125], ["In", "16g", 0.125, 0.125, 0.5386]], "relaxed_in": "r²SCAN", "starting_structure": "a calculated one from the Alexandria database"}, "values": {"mean_charges_e": {"Ni": -0.46, "In": 0.23}, "mean_basin_volumes_Å3": {"Ni": 14.5, "In": 20.1}}, "ground_state": {"method": "r²SCAN", "program": "our DFT code", "energy_above_hull_meV_per_atom": 35, "magnetic_order": "none"}, "notes_on_the_results": {"notes": ["The remaining notes are on the crystal's structure and ground state.", "Another structure of this formula, one built by analogy with a form of PtIn₂, in space group Fm-3m, lies 24 meV per atom below the crystal."]}, "run_times": {"this_property": ["Our DFT code, r²SCAN single point with Bader charges (12 atoms, 480 k-points): 21 s on 16 vCPUs (Intel Xeon)."]}}